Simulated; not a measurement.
{"formula": "P2Te4O13", "space_group": "P2_1/c", "property": "spin–orbit splittings at the band edges", "method": {"name": "r²SCAN with spin–orbit coupling", "program": "dft", "known_error": "In our tests on 11 semiconductors with no atom heavier than tellurium, r²SCAN's split-off energies were typically 5% under the measured ones (in Carrier and Wei, arXiv:cond-mat/0403409), while its gaps are usually too narrow, and its spin splittings have had only one test against measurement (Sakano et al., arXiv:1205.3005)."}, "notes": ["The bands, and so the gap, were made self-consistent with spin–orbit coupling, with no atom moved.", "The crystal has an inversion, which with time reversal keeps every level twofold, so no band's spins are split.", "Coordinates of k are in the reciprocal axes of the conventional cell.", "The remaining notes are on the crystal's structure and ground state.", "The gap in r²SCAN+rVV10 is typically 20 to 30% too narrow, by our tests."], "values": {"r²SCAN_gap_without_the_coupling_eV": 3.69, "r²SCAN_gap_with_the_coupling_eV": 3.61, "valence_top_at": "zone-boundary point k = (0.5, 0, 0)", "conduction_bottom_at": "zone-boundary point k = (0.5, 0, 0)", "valence_spin_splitting_meV": 0, "valence_spin_splitting_coefficient_α_eV_Å": 0, "conduction_spin_splitting_meV": 0, "conduction_spin_splitting_coefficient_α_eV_Å": 0}, "structure": {"cell": {"a": 11.198, "b": 4.645, "c": 22.442, "beta": 117.17}, "sites": [["P", "4e", 0.1365, 0.2425, 0.4426], ["P", "4e", 0.3025, 0.2184, 0.1775], ["Te", "4e", 0.0091, 0.6916, 0.8106], ["Te", "4e", 0.1821, 0.737, 0.5598], ["Te", "4e", 0.3491, 0.7009, 0.925], ["Te", "4e", 0.4778, 0.1979, 0.8491], ["O", "4e", 0.0113, 0.0642, 0.3982], ["O", "4e", 0.0414, 0.6677, 0.2346], ["O", "4e", 0.1057, 0.1291, 0.9982], ["O", "4e", 0.1653, 0.0208, 0.9042], ["O", "4e", 0.182, 0.0141, 0.1292], ["O", "4e", 0.194, 0.5615, 0.8473], ["O", "4e", 0.2585, 0.0398, 0.4794], ["O", "4e", 0.2702, 0.1856, 0.7322], ["O", "4e", 0.3073, 0.0259, 0.6334], ["O", "4e", 0.3505, 0.5921, 0.5721], ["O", "4e", 0.4036, 0.6558, 0.3555], ["O", "4e", 0.4349, 0.0536, 0.203], ["O", "4e", 0.4353, 0.1551, 0.4246]], "relaxed_in": "r²SCAN+rVV10", "starting_structure": "a measured one from the Crystallography Open Database"}, "ground_state": {"method": "r²SCAN+rVV10", "program": "dft", "energy_above_hull_meV_per_atom": 0, "magnetic_order": "none"}, "notes_on_the_results": {"notes": ["Without the coupling, neither edge is a threefold level that lies clear of the other bands, so no split-off energy is given."]}, "run_times": {"this_property": ["r²SCAN single point, 2 runs (76 atoms): 45 s (10 k-points) and 7.5 min (42 k-points) on 4 vCPUs.", "r²SCAN single point with band energies, 3 runs (76 atoms, 10 k-points): from 45 s (bands at 37 k-points) to 63 s (bands at 32 k-points) on 16 vCPUs, summing to 2.7 min.", "r²SCAN+SOC single point with band energies (76 atoms, 10 k-points, with a search for the band edges over many further k-points): 96 s on 16 vCPUs (AMD EPYC).", "Together these used 1.7 vCPU-hours."]}}